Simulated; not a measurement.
{"fragment": "TiBr4", "formula": "TiBr4", "covered_by": "Si*, 12 in the cell, or 8.8 a nm²", "face": "C54-TiSi₂(111)", "about": "Part of a network of reactions for the thermal atomic layer deposition of TiSi2 on itself. The slab was cut from the crystal at rev-vdW-DF2's lattice (a = 4.805, b = 8.267, c = 8.541 Å), and is 6.9 Å thick, with its lowest 42% of atoms held and Si outermost. In rev-vdW-DF2 it had the lowest surface energy of 26 endings of 9 low-index faces that aren't polar, each in its smallest cell, at chemical potentials midway between those of the film's equilibria with its two neighbouring solids. In rev-vdW-DF2's tests of this slab with Cl, CO and an adatom, a finer k-mesh than the energies' moved an energy of adsorption by up to 0.01 eV (1.1%), a wider cell (where the site was the same) by 0.006 eV (0.5%), and more held layers by 0.04 eV (3.5%), where the percentages are of those energies' mean size. The film is taken to be this form of the crystal, though it may grow in another, or be amorphous.", "method": "Plane-wave PAW DFT in our DFT code. rev-vdW-DF2 made the structures and vibrations, from starts that learned potentials proposed, and r²SCAN+rVV10, optB88-vdW and RPBE are single points on those structures. optB88-vdW is close kin to rev-vdW-DF2, so their agreement shows little. RPBE has no dispersion, so it binds large fragments too weakly, to the slab and to each other. A star marks what is adsorbed. Energies are electronic, with no zero-point energy unless they say so. PET-MAD ran with D3 dispersion. The slab is Ti24Si48, with its lowest 30 atoms held, in a cell of 1.36 nm² by 27.5 Å, with a dipole correction. Its k-mesh is 2×2 shifted for structures and 3×3 for energies, which are extrapolated from a Gaussian smearing of 0.2 eV. Each energy had a search for lower electronic states. rev-vdW-DF2's also tested for a magnet, and the other methods have spin only where it found one. In a bond or a structure the slab's atoms are marked (s) and the layer's (l), and z is from the slab's highest atom under the layer alone. Atoms count as bonded within 1.22 times the sum of their covalent radii plus 0.1 Å, and hollows of different stacking aren't told apart. Wavenumbers are with the slab held still, so by the reduced mass the stretch of a bond to one of its atoms is too low, by up to about half where that atom is much the lighter. The layer is held still too, so the stretch of a heavy atom's bond to one of its light atoms can be several times too low. The layer serves as the surface. Its atoms stay near their places in the lowest arrangement found in which all touch the slab, and none of the slab's moves by over about 1.8 Å. Each energy is taken against that layer alone. Whatever the equation names is added to the whole layer. Whether such a layer would form, or last at a process's temperature, isn't tested here.", "the_layer_alone_in_rev-vdW-DF2": {"copies_by_their_bonds": {"Si to 4 Si and 2 Ti": 6, "Si to 2 Si and 1 Ti": 6}, "contacts_of_bonding_length_between_copies": {"Si–Si": 12}, "it_rebuilds_the_face": "It moves atoms of the slab by up to about 1.2 Å."}, "known_errors": ["Against 9 binding energies of H, O and small molecules on Ru, Rh and Ir, derived from measurements, the mean absolute error was 0.33 eV (29% of the mean size) in rev-vdW-DF2, 0.49 (43%) in r²SCAN+rVV10, 0.33 (29%) in optB88-vdW and 0.29 (25%) in RPBE. In rev-vdW-DF2, all of them were too strong. RPBE's error is mostly that of NH₃ and two alkanes, which it binds too weakly or not at all. In rev-vdW-DF2, 7 differences between them of over 0.2 eV (0.61 on average) were 25% off, and 100% had the right sign. So rev-vdW-DF2 missed our pass mark (0.2 eV and 25%, with differences under 50% off and 85% right in sign). Trends between faces are barely tested. No measured case had a halogen, a precursor or a large ligand, or was on Mo or a compound.", "In all 26 whole reactions that were checked against tabulated enthalpies (of metal halides, carbonyls and RuO₄), all four methods put the way from the gaseous precursor to the film too far uphill, by a mean 1.6 to 1.9 eV a molecule (47% to 57% of the mean size). Their spread doesn't show this error, and how it's shared among the steps is unknown.", "That check is of clean faces. Among spectators only two values were checked, water's binding among O on Ru and CO's barrier to burning among O on Rh (with 0.44 of a layer, against the measured 0.5), and the mean absolute error was 0.18 eV (20% of the mean size) in rev-vdW-DF2, 0.33 (37%) in r²SCAN+rVV10, 0.18 (21%) in optB88-vdW and 0.27 (30%) in RPBE. These are too few for a pass.", "A lower arrangement may exist. A fragment that is no step's reactant has seldom had such a start.", "Of 161 random states and tops on covered faces, a search twice as long from another seed found one lower by over 0.1 eV for 29 (18%), by 1.12 eV at most, and only a higher one for 25. It found one for 1 of the 2 that had none.", "In 14 random cases with no spin in the narrower cells, VASP's r²SCAN+rVV10 gave the saddles' heights over their two ends within 0.008 eV of this program's on average (1.0% of their mean size), and 0.04 eV at worst."], "search": "The learned potential PET-MAD relaxed 112 starts, and then 96 changes to the lowest. The starts brought the free molecule down onto the layer, and as that could bond its centre to the surface, 72 more were docked. Another learned potential relaxed the lowest again, with more starts. DFT relaxed 5 of the proposed structures.", "reaction": "TiBr4(g) → TiBr4*", "its_energy_eV": {"covered": {"rev-vdW-DF2": -0.67, "r²SCAN+rVV10": -0.68, "optB88-vdW": -0.8, "RPBE": 0.4, "range": "1.20 eV, 188% of their mean size (0.13 eV without RPBE)", "signs": "differ, but only by RPBE's"}, "clean": {"rev-vdW-DF2": -0.99, "r²SCAN+rVV10": -0.97, "optB88-vdW": -0.98, "RPBE": 0.54}}, "rise_from_the_clean_face_eV": {"rev-vdW-DF2": 0.32, "r²SCAN+rVV10": 0.29, "optB88-vdW": 0.18, "RPBE": -0.14, "range": "0.46 eV, 198% of their mean size (0.14 eV without RPBE)", "signs": "differ, but only by RPBE's"}, "in_rev-vdW-DF2": {"bonded": "Ti to 1 Si", "bonded_on_the_clean_face": "Ti to 2 Si and 1 Ti; Br to 1 Ti (×2)", "bonds_to_the_slab_Å": {"Ti1–Si(l)": [2.83]}, "own_bonds_Å": {"Ti1–Br2": 2.37, "Ti1–Br3": 2.39, "Ti1–Br4": 2.4, "Ti1–Br5": 2.36}, "bader_charge_e": -0.2, "bader_charges_e": {"Ti1": 1.72, "Br2": -0.48, "Br3": -0.5, "Br4": -0.5, "Br5": -0.44}, "work_function_eV": {"the_layer_alone": 5.03, "with_it": 5.55}, "wavenumbers_cm-1": "11 16 21 25 36 45 72 73 89 92 109 198 325 328 338", "structure_Å": "Ti1 0.00 0.00 3.94; Br2 2.03 1.22 3.75; Br3 -2.03 1.20 3.51; Br4 0.20 -2.32 3.39; Br5 -0.19 -0.21 6.29; Si(l) 0.05 0.08 1.12"}, "doubts": ["Some of these results are doubtful; see the notes after them."], "notes_on_the_results": {"doubts": ["In rev-vdW-DF2 1 of 5 starts of TiBr4* on the clean face didn't stay as they were. The lowest of those became TiBr3* + Br*, 0.01 eV below the given state, which may be short-lived."]}, "run_times": ["a search for a fragment's layers with the learned potential PET-MAD (102 atoms): 2,171 s on 16 vCPUs (AMD EPYC).", "anneals by molecular dynamics, and relaxations with a learned potential, and not DFT (84 atoms): 143 s on one shared H100.", "relaxations with a learned potential, and not DFT, 2 runs (84 to 89 atoms): 1 to 19 s each on one shared H100.", "rev-vdW-DF2 relaxation of a slab in our DFT code, 7 runs (84 to 89 atoms): 62 to 174 s each on 16 vCPUs (AMD EPYC, Intel Xeon).", "rev-vdW-DF2 single point on a slab in our DFT code, with a search for lower electronic states, 4 runs (84 to 89 atoms): 19 to 460 s each on 16 vCPUs (AMD EPYC, Intel Xeon).", "a search for a fragment's poses with the learned potential PET-MAD (89 atoms): 663 s on 16 vCPUs (AMD EPYC).", "r²SCAN+rVV10 single point on a slab in our DFT code, with a search for lower electronic states, 2 runs (84 to 89 atoms): 181 to 252 s each on 16 vCPUs (Intel Xeon).", "optB88-vdW single point on a slab in our DFT code, with a search for lower electronic states, 2 runs (84 to 89 atoms): 48 to 122 s each on 16 vCPUs (AMD EPYC, Intel Xeon).", "RPBE single point on a slab in our DFT code, with a search for lower electronic states, 2 runs (84 to 89 atoms): 47 to 85 s each on 16 vCPUs (Intel Xeon).", "rev-vdW-DF2 force constants of an adsorbate by finite differences in our DFT code (89 atoms): 328 s on 16 vCPUs (AMD EPYC)."]}